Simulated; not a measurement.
{"formula": "HfZrO4", "space_group": "I4_1md", "property": "Pockels effect", "method": {"name": "r²SCAN perturbation theory for χ⁽²⁾, the Raman tensors, the Born charges and the vibrations at Γ, in a clamped cell at 0 K and at low optical frequency", "program": "The DFT code, with our own scripts for combining those by Veithen, Gonze and Ghosez's formula", "known_error": "In our tests on ten bulk crystals with gaps over 1.5 eV in r²SCAN, a main entry was typically 16% from the measured one and 0.6 to 1.3 times it, but three or four times off against films of AlN and GaN, and other entries were rougher."}, "notes": ["r is in Voigt's notation, with x, y and z along a, b and c. Symmetry gives the entries that aren't listed, and all change sign in the inverted crystal.", "Each largest value is over all polarisations of the light and directions of the field. The field's sense, which isn't given, is the one that makes r positive, and its parts' signs follow that.", "A field E changes the refractive index n by −n³rE/2.", "The values leave out spin–orbit coupling.", "The remaining notes are on the crystal's structure and ground state.", "The gap in r²SCAN is typically 20 to 30% too narrow, by our tests."], "values": {"largest_r_pm_per_V": 0.07, "largest_n3r_pm_per_V": 0.73, "largest_n3r_over_the_permittivity_along_the_field_pm_per_V": 0.02, "of_the_largest_r": {"light_polarised": "at θ = 44° from z, at any φ", "field": "at θ = 81° from z and at the light's φ", "electrons_part_pm_per_V": 0.01, "ions_part_pm_per_V": 0.06, "clamped_permittivity_along_the_field": 29.5, "vibrations_that_give_most": [{"frequency_cm-1": 464, "part_pm_per_V": -0.3, "kinetic_energy": "99% on O"}, {"frequency_cm-1": 445, "part_pm_per_V": 0.18, "kinetic_energy": "96% on O"}, {"frequency_cm-1": 177, "part_pm_per_V": -0.1, "kinetic_energy": "67% on Hf and 25% on Zr"}]}, "r_pm_per_V": {"r51": -0.07, "r33": -0.02, "r13": 0.0}, "electrons_parts_pm_per_V": {"r51": -0.01, "r33": -0.01, "r13": -0.01}, "ions_parts_pm_per_V": {"r51": -0.06, "r33": -0.01, "r13": 0.01}, "refractive_indices_for_light_polarised": {"across c": 2.083, "along c": 2.21}}, "structure": {"cell": {"a": 6.863, "c": 6.478}, "sites": [["Hf", "4a", 0, 0, 0], ["Zr", "4a", 0, 0, 0.5], ["O", "8b", 0, 0.1942, 0.7518], ["O", "8b", 0, 0.195, 0.2479]], "relaxed_in": "r²SCAN", "starting_structure": "a calculated one from the Alexandria database"}, "ground_state": {"method": "r²SCAN", "program": "dft", "energy_above_hull_meV_per_atom": 52, "magnetic_order": "none"}, "notes_on_the_results": {"notes": ["The electrons' response keeps r²SCAN's own gap, which is about 4.3 eV on its k-mesh, though a mesh can miss the band edges. The cell is clamped, as above its acoustic resonances, so the part that a piezoelectric strain adds is left out.", "The product n³r is largest for about the same light and field as r.", "The ratio of n³r to the clamped permittivity along the field is largest for about the same light and field as r.", "The remaining notes are on the crystal's structure and ground state.", "Another structure of this formula, one from the Materials Project in space group I4_1md too but with its atoms arranged differently, lies 14 meV per atom below the crystal."]}, "run_times": {"this_property": ["r²SCAN DFPT Raman tensors and χ⁽²⁾ with their ground state (12 atoms, 3×3×3 k-mesh, 4×4×4 k-mesh for the density and further k-points of its own for the field's response): 42 s on 16 vCPUs (AMD EPYC).", "r²SCAN DFPT Γ-point phonons, permittivity and Born charges with their ground state (12 atoms, 4×4×4 k-mesh, further k-points of its own for the field's response): 26 s on 16 vCPUs (AMD EPYC).", "Together these used 18 vCPU-minutes."]}}